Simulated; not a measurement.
{"formula": "Ag2MgCr2O8", "space_group": "Amm2", "property": "spin–orbit splittings at the band edges", "method": {"name": "r²SCAN with spin–orbit coupling", "program": "dft", "known_error": "In our tests on 11 semiconductors with no atom heavier than tellurium, r²SCAN's split-off energies were typically 5% under the measured ones (in Carrier and Wei, arXiv:cond-mat/0403409), while its gaps are usually too narrow, and its spin splittings have had only one test against measurement (Sakano et al., arXiv:1205.3005)."}, "notes": ["The bands, and so the gap, were made self-consistent with spin–orbit coupling, with no atom moved.", "Coordinates of k are in the reciprocal axes of the conventional cell.", "The remaining notes are on the crystal's structure and ground state.", "The gap in r²SCAN is typically 20 to 30% too narrow, by our tests."], "values": {"r²SCAN_gap_without_the_coupling_eV": 1.38, "r²SCAN_gap_with_the_coupling_eV": 1.36, "valence_top_at": "zone-boundary point k = (0, 0, 1)", "conduction_bottom_at": "Γ", "valence_spin_splitting_meV": 0, "valence_spin_splitting_coefficient_α_eV_Å": "under 0.05", "conduction_spin_splitting_meV": 0, "conduction_spin_splitting_coefficient_α_eV_Å": "under 0.05"}, "structure": {"cell": {"a": 6.392, "b": 6.246, "c": 8.988}, "sites": [["Ag", "4c", 0.2611, 0, 0], ["Mg", "2a", 0, 0, 0.3453], ["Cr", "2a", 0, 0, 0.6438], ["Cr", "2b", 0.5, 0, 0.362], ["O", "4c", 0.2042, 0, 0.7488], ["O", "4c", 0.2786, 0, 0.2579], ["O", "4d", 0, 0.2089, 0.5233], ["O", "4e", 0.5, 0.2099, 0.4674]], "relaxed_in": "r²SCAN", "starting_structure": "a calculated one from the Materials Project"}, "ground_state": {"method": "r²SCAN", "program": "dft", "energy_above_hull_meV_per_atom": 91, "magnetic_order": "none"}, "notes_on_the_results": {"notes": ["Without the coupling, neither edge is a threefold level that lies clear of the other bands, so no split-off energy is given.", "Spins at the valence edge: the band's two branches lie within 1 meV of each other. Near the zone-boundary point k = (0, 0, 1) they have no splitting that is linear in k, or one with a coefficient under 0.05 eV Å. The fit gives about 0.032, which is too small to be resolved here.", "Spins at the conduction edge: the band's two branches lie within 1 meV of each other. Near Γ they have no splitting that is linear in k, or one with a coefficient under 0.05 eV Å. The fit gives about 0.019, which is too small to be resolved here."]}, "run_times": {"this_property": ["r²SCAN+SOC single point with band energies (13 atoms, 48 k-points, with a search for the band edges over many further k-points): 30 s on 16 vCPUs (AMD EPYC)."]}}